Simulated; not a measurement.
{"formula": "Ca2NbPt3Ge4", "space_group": "P-4m2", "property": "Bader charges", "method": {"name": "r²SCAN, with Bader's analysis of the density", "program": "our DFT code", "known_error": "In our tests on over 100 crystals, our DFT code's and VASP's mean charges of an element differed by 0.01 e in the median, and by about 0.3 e at most, in perchlorates, where our DFT code's match a calculation with all the electrons."}, "notes": ["Sites are numbered by element in the order of the structure's list, and are given only where an element's atoms differ by 0.05 e or more.", "A Bader charge is not an oxidation state: in a salt it's usually smaller, and in an alloy it also counts how the atoms share the space.", "Our own script averages the atoms' charges, and gives any maximum of the density on a bond between two like atoms of a non-metal or metalloid to those atoms.", "Electrons between the atoms, as in an electride, count as an atom's unless the density has a maximum there.", "The values leave out spin–orbit coupling."], "values": {"mean_charges_e": {"Ca": 1.45, "Nb": 1.1, "Pt": -1.29, "Ge": -0.03}, "charges_of_unlike_sites_e": {"Ge1": 0.42, "Ge2": 0.42, "Ge3": -0.48}, "mean_basin_volumes_Å3": {"Ca": 13.6, "Nb": 16.3, "Pt": 25.2, "Ge": 18.0}}, "structure": {"cell": {"a": 4.176, "c": 10.976}, "sites": [["Ca", "2g", 0, 0.5, 0.2555], ["Nb", "1a", 0, 0, 0], ["Pt", "1b", 0.5, 0.5, 0], ["Pt", "2g", 0, 0.5, 0.627], ["Ge", "1c", 0.5, 0.5, 0.5], ["Ge", "1d", 0, 0, 0.5], ["Ge", "2g", 0, 0.5, 0.8563]], "relaxed_in": "r²SCAN", "starting_structure": "a calculated one from the Alexandria database"}, "ground_state": {"method": "r²SCAN", "program": "our DFT code", "energy_above_hull_meV_per_atom": 57, "magnetic_order": "none"}, "run_times": {"this_property": ["Our DFT code, r²SCAN single point with Bader charges (10 atoms, 432 k-points): 37 s on 4 vCPUs (AMD EPYC)."]}}